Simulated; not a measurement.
{"subject": "A step of wet etching: the Si–N bond of Si(NH₂)₃–NHSiH₃, attacked in water by water, helped by F⁻, with 3 further water molecules", "context": "The cluster is a free molecule that stands for one site of silicon nitride, with no lattice to hold it. The etchant is met in ammonium fluoride. Clusters and etchants are crossed systematically, so this needn't be a workable etch, and one step's rate isn't a film's etch rate.", "cluster_smiles": "N[Si:1](N)(N)[NH:2][SiH3]", "etchant_smiles": "[OH2:3].[F-]", "numbered_atoms": "1 is the centre, 2 leaves it, and 3 or an atom like it attacks. Protons on N, O, S and halogens are free to move, so the names are of the starting forms.", "total_charge": -1, "method": {"search": "A learned potential (OrbMol-v2), with a correction for the solvent that we fitted to DFT, searched at random for the complexes, intermediates and saddles, with protons passing directly or by way of the other molecules. It kept only paths on which the named etchant breaks the named bond, though a water may bind the centre too, and which leave the cluster's other bonds whole. So an attack by another of the molecules, on another bond or on a capping group may be faster. Most of that search ran on a quicker network that we taught to copy the potential, which then refined the lowest. All structures are closed shells, so no path by way of radicals, or of the solid's own electrons and holes, was searched.", "structures_and_vibrations": "B3LYP-D4 in PySCF, in a C-PCM continuum of water with SMD's radii (but at least 2 Å for metals), then converged the lowest candidates, followed each saddle downhill to both its ends by relaxations in short steps, and gave the vibrations, by differences of its forces. Its basis is def2-SVP on H to F, and def2-TZVP on heavier atoms without the main groups' f functions, with diffuse functions on N, chalcogens and halogens. Every structure, vibration and energy here is from DFT or beyond. ", "energies": "Final energies are single points by PySCF, in the def2-TZVPD basis with density fitting, in SMD's continuum of water at 25 °C, with SMD18's radii for Br and I and at least 2 Å for each metal. Elements past Kr have def2's scalar-relativistic core potentials, and there is no other relativity, no spin–orbit coupling and no counterpoise correction. The second continuum is C-PCM, with 1.2 times the van der Waals radii (1.32 Å for H, and at least 2.4 Å for metals) and no surface tensions. The values in a vacuum are on the same structures. There most ions with two or more negative charges don't bind their last electrons, which only the basis holds in. CCSD(T) is a composite estimate of its basis limit in a vacuum, with ωB97M-V's solvation energy added: Hartree–Fock in quadruple zeta, MP2's correlation extrapolated from triple and quadruple zeta (both by PySCF), and Psi4's DLPNO-CCSD(T) less its local MP2 in triple zeta, with its normal cut-offs, but for a tight one on pairs and looser ones on triples. The bases are jun-cc-pV(n+d)Z for H, B to F and Al to Cl, cc-pwCVnZ for the d block, and aug-cc-pwCVnZ less its highest diffuse shell for the heavier p block, with core potentials from Cu on. The d block's outer cores and the heavier p block's d shells are correlated, and other cores are frozen. On 14 small reactions of ours, the local approximation was 0.014 eV (0.6% of their mean size) from canonical CCSD(T) on average, and at most 0.04 eV (3%), and bound every complex a little too weakly.", "charges_and_bond_orders": "Charges, Wiberg's bond orders (both in intrinsic atomic orbitals) and frontier levels are ωB97M-V's in SMD. Atoms are numbered by their lines in that point's own structure, and angles are in degrees.", "free_energies": "A free energy adds to each method's energy the zero-point and thermal terms of a rigid rotor and harmonic oscillator, with Grimme's free-rotor entropy for soft modes, at 1 mol/L. Each state is the lowest arrangement that was found for it, with no symmetry number or entropy of conformers, so values are for one bond. Changes of conformer and of hydrogen bonds, the moves of protons away from an intermediate's centre or within the reactants' and products' complexes, and a metal's uptake of water are all taken to be fast.", "barriers_and_rates": "The barrier is the largest rise in free energy along the path, from the separate reactants, their complex, or any intermediate that is reached before that rise's top. B3LYP-D4, with estimated thermal terms, judges which minima off the path are so reached. But where such a minimum seemed deep enough to raise the barrier, and its way in lay within about 30 kJ/mol of that top, ωB97M-V at 25 °C settles it for all methods. Every method's barrier is along the path that is lowest by ωB97M-V, which needn't be its own lowest. Rates are Eyring's, with no tunnelling or recrossing. The continuum is that of pure water at 25 °C at every temperature, which is a rough stand-in for a hot or concentrated bath, and its own entropy is counted in the energy. Bringing molecules together costs a gas's entropy here, so a barrier from the separate reactants probably grows too fast with temperature, by roughly 15 kJ/mol in 100 K, and these rates give no reliable activation energy."}, "known_errors": "These calculations missed their check against measurements, in every method. On 31 measured rates of molecules in water, ωB97M-V's barriers are 13 kJ/mol (17%) off on average, which is over a hundredfold in rate. It orders 49 of 53 clearly different pairs of molecules' rates rightly, but its differences are about as far off as the measured ones are large. Against 19 etch rates of Si, Ge and their compounds, each taken as one site's barrier, it's 27 kJ/mol (30%) off, and orders only 16 of 21 clear pairs rightly, so it doesn't predict selectivities. Its 22 activation energies are 30 kJ/mol (51%) too low on average. No molecule tested an oxidation, fluoride's attack on Si, or any bond of Si or Ge but Si–O, and nothing tested HfO₂, ZrO₂, a low-k film or any III–V compound but AlN. For Si–N bonds, ωB97M-V's barriers are 38 kJ/mol (40%) too low on average against six etch rates of silicon nitride, and they wrongly make it faster than silica in dilute HF. Water's own path also runs in such a bath, so a barrier above water's doesn't mean that this etchant slows the step. In our own tests, three new searches in place of the one, with an earlier and less thorough way of following them up, moved 102 barriers by 4 kJ/mol (6%) on average, 13 of them by over 10, and by at most 26. Converging and vibrating the structures again in a triple-zeta basis on every atom moved 21 smaller cases' barriers by 1.2 kJ/mol (1.4%) on average, and by at most 4. The forces leave out the grid's response. Adding it, on a finer grid, moved 34 structures' free energies by 0.3 kJ/mol on average (0.4% of a typical barrier), and by at most 3.", "separate_reactants": {"about": "The zero of every level is the cluster alone at 1 mol/L, and the etchant together with its waters at 1 mol/L, each in the continuum. The etchant's waters are arranged as in a further search, for forms with fewer hydrogen bonds, whose softer vibrations lower the free energy. ", "cluster": {"centre": "Si2", "centre's_charge": 1.74, "centre's_neighbours": [{"atoms": "Si2–N5", "group": "NH(Si), which leaves", "length_ang": 1.733, "bond_order": 0.74, "charge": -1.2, "hydrogen_bonds_accepted": 0}, {"atoms": "Si2–N1", "group": "NH₂", "length_ang": 1.723, "bond_order": 0.79, "charge": -1.05, "hydrogen_bonds_accepted": 0, "angle_from_the_leaving_atom": 103}, {"atoms": "Si2–N3", "group": "NH₂", "length_ang": 1.719, "bond_order": 0.81, "charge": -1.06, "hydrogen_bonds_accepted": 0, "angle_from_the_leaving_atom": 121}, {"atoms": "Si2–N4", "group": "NH₂", "length_ang": 1.72, "bond_order": 0.81, "charge": -1.05, "hydrogen_bonds_accepted": 0, "angle_from_the_leaving_atom": 104}], "highest_filled_eV": -9.282, "lowest_empty_eV": 0.824}, "etchant_with_its_waters": {"molecules": "F⁻ + 4 H₂O", "highest_filled_eV": -11.175, "imaginary_modes_counted_as_real_per_cm": ["52i", "10i"]}}, "mechanism": "associative: the centre takes a new group, and the bond breaks afterwards", "lowest_path_found": [{"point": "the reactants' complex", "molecules": "Si₂H₁₀N₄ + F⁻ + 4 H₂O", "free_energy_at_25_C_kJ_per_mol": {"ωB97M-V": 40.3, "PBE0-D3(BJ)": 33.6, "r²SCAN-D4": 31.2, "LC-ωPBE-D3(BJ)": 41.7, "ωB97M-V in C-PCM": 45.3}, "energy_without_thermal_terms_by_ωB97M-V_kJ_per_mol": -46.1, "centre": "Si2", "centre's_charge": 1.74, "centre's_neighbours": [{"atoms": "Si2–N5", "group": "NH(Si), which leaves", "length_ang": 1.73, "bond_order": 0.75, "charge": -1.19, "hydrogen_bonds_accepted": 1}, {"atoms": "Si2–N1", "group": "NH₂", "length_ang": 1.729, "bond_order": 0.78, "charge": -1.03, "hydrogen_bonds_accepted": 1, "angle_from_the_leaving_atom": 115}, {"atoms": "Si2–N3", "group": "NH₂", "length_ang": 1.735, "bond_order": 0.77, "charge": -1.02, "hydrogen_bonds_accepted": 1, "angle_from_the_leaving_atom": 105}, {"atoms": "Si2–N4", "group": "NH₂", "length_ang": 1.717, "bond_order": 0.82, "charge": -1.04, "hydrogen_bonds_accepted": 0, "angle_from_the_leaving_atom": 104}]}, {"point": "saddle 1", "what": "Between the two ends of its descents, Si2–O10 forms, H23 moves from O7 to N3 and H26 moves from O10 to F8.", "unstable_mode_per_cm": "1047i", "that_mode_mostly_changes": ["O7–H23", "N3–H23"], "free_energy_at_25_C_kJ_per_mol": {"ωB97M-V": 106.4, "PBE0-D3(BJ)": 92.9, "r²SCAN-D4": 85.1, "LC-ωPBE-D3(BJ)": 101.1, "ωB97M-V in C-PCM": 107.9}, "energy_without_thermal_terms_by_ωB97M-V_kJ_per_mol": 29.8, "centre": "Si2", "centre's_charge": 1.7, "centre's_neighbours": [{"atoms": "Si2–N5", "group": "NH(Si), which leaves", "length_ang": 1.753, "bond_order": 0.73, "charge": -1.18, "hydrogen_bonds_accepted": 0}, {"atoms": "Si2–N1", "group": "NH₂", "length_ang": 1.768, "bond_order": 0.73, "charge": -1.0, "hydrogen_bonds_accepted": 1, "angle_from_the_leaving_atom": 121}, {"atoms": "Si2–N3", "group": "NH₂", "length_ang": 1.899, "bond_order": 0.54, "charge": -0.88, "hydrogen_bonds_accepted": 1, "angle_from_the_leaving_atom": 91}, {"atoms": "Si2–N4", "group": "NH₂", "length_ang": 1.758, "bond_order": 0.73, "charge": -1.01, "hydrogen_bonds_accepted": 1, "angle_from_the_leaving_atom": 119}, {"atoms": "Si2–O10", "group": "OH", "length_ang": 1.874, "bond_order": 0.44, "charge": -0.81, "hydrogen_bonds_accepted": 1, "angle_from_the_leaving_atom": 89}], "other_changing_bonds": [{"atoms": "N3–H23", "length_ang": 1.288, "bond_order": 0.45}, {"atoms": "O7–H23", "length_ang": 1.233, "bond_order": 0.42}, {"atoms": "F8–H26", "length_ang": 1.062, "bond_order": 0.49}, {"atoms": "O10–H26", "length_ang": 1.309, "bond_order": 0.34}]}, {"point": "intermediate 1", "what": "an adduct", "molecules": "Si₂H₁₂N₄O + F⁻ + 3 H₂O", "free_energy_at_25_C_kJ_per_mol": {"ωB97M-V": 37.0, "PBE0-D3(BJ)": 34.6, "r²SCAN-D4": 27.9, "LC-ωPBE-D3(BJ)": 35.9, "ωB97M-V in C-PCM": 40.6}, "energy_without_thermal_terms_by_ωB97M-V_kJ_per_mol": -56.5, "centre": "Si2", "centre's_charge": 1.71, "centre's_neighbours": [{"atoms": "Si2–N5", "group": "NH(Si), which leaves", "length_ang": 1.745, "bond_order": 0.74, "charge": -1.17, "hydrogen_bonds_accepted": 0}, {"atoms": "Si2–N1", "group": "NH₃", "length_ang": 2.124, "bond_order": 0.34, "charge": -0.77, "hydrogen_bonds_accepted": 0, "angle_from_the_leaving_atom": 86}, {"atoms": "Si2–N3", "group": "NH₂", "length_ang": 1.756, "bond_order": 0.74, "charge": -1.01, "hydrogen_bonds_accepted": 1, "angle_from_the_leaving_atom": 122}, {"atoms": "Si2–N4", "group": "NH₂", "length_ang": 1.764, "bond_order": 0.72, "charge": -1.0, "hydrogen_bonds_accepted": 1, "angle_from_the_leaving_atom": 119}, {"atoms": "Si2–O7", "group": "OH", "length_ang": 1.729, "bond_order": 0.6, "charge": -0.92, "hydrogen_bonds_accepted": 1, "angle_from_the_leaving_atom": 92}]}, {"point": "saddle 2", "what": "Between the two ends of its descents, H24 moves from O9 to N5.", "unstable_mode_per_cm": "944i", "that_mode_mostly_changes": ["O9–H24", "N5–H24"], "free_energy_at_25_C_kJ_per_mol": {"ωB97M-V": 75.0, "PBE0-D3(BJ)": 66.9, "r²SCAN-D4": 54.5, "LC-ωPBE-D3(BJ)": 71.3, "ωB97M-V in C-PCM": 77.9}, "energy_without_thermal_terms_by_ωB97M-V_kJ_per_mol": -13.5, "centre": "Si2", "centre's_charge": 1.71, "centre's_neighbours": [{"atoms": "Si2–N5", "group": "NH₂(Si), which leaves", "length_ang": 1.901, "bond_order": 0.52, "charge": -1.05, "hydrogen_bonds_accepted": 0}, {"atoms": "Si2–N1", "group": "NH₂", "length_ang": 1.733, "bond_order": 0.79, "charge": -1.04, "hydrogen_bonds_accepted": 0, "angle_from_the_leaving_atom": 93}, {"atoms": "Si2–N3", "group": "NH₂", "length_ang": 1.722, "bond_order": 0.81, "charge": -1.04, "hydrogen_bonds_accepted": 0, "angle_from_the_leaving_atom": 93}, {"atoms": "Si2–N4", "group": "NH₃", "length_ang": 2.035, "bond_order": 0.39, "charge": -0.76, "hydrogen_bonds_accepted": 0, "angle_from_the_leaving_atom": 178}, {"atoms": "Si2–O11", "group": "OH", "length_ang": 1.695, "bond_order": 0.66, "charge": -0.93, "hydrogen_bonds_accepted": 1, "angle_from_the_leaving_atom": 93}], "other_changing_bonds": [{"atoms": "N5–H24", "length_ang": 1.234, "bond_order": 0.49}, {"atoms": "O9–H24", "length_ang": 1.291, "bond_order": 0.36}]}, {"point": "intermediate 2", "what": "an adduct", "molecules": "Si₂H₁₃N₄O⁺ + F⁻ + OH⁻ + 2 H₂O", "free_energy_at_25_C_kJ_per_mol": {"ωB97M-V": 72.9, "PBE0-D3(BJ)": 68.3, "r²SCAN-D4": 56.8, "LC-ωPBE-D3(BJ)": 70.6, "ωB97M-V in C-PCM": 79.7}, "energy_without_thermal_terms_by_ωB97M-V_kJ_per_mol": -23.1, "centre": "Si2", "centre's_charge": 1.72, "centre's_neighbours": [{"atoms": "Si2–N5", "group": "NH₂(Si), which leaves", "length_ang": 1.974, "bond_order": 0.45, "charge": -0.97, "hydrogen_bonds_accepted": 0}, {"atoms": "Si2–N1", "group": "NH₂", "length_ang": 1.732, "bond_order": 0.79, "charge": -1.04, "hydrogen_bonds_accepted": 0, "angle_from_the_leaving_atom": 91}, {"atoms": "Si2–N3", "group": "NH₂", "length_ang": 1.722, "bond_order": 0.81, "charge": -1.04, "hydrogen_bonds_accepted": 0, "angle_from_the_leaving_atom": 91}, {"atoms": "Si2–N4", "group": "NH₃", "length_ang": 2.001, "bond_order": 0.41, "charge": -0.76, "hydrogen_bonds_accepted": 0, "angle_from_the_leaving_atom": 179}, {"atoms": "Si2–O11", "group": "OH", "length_ang": 1.67, "bond_order": 0.71, "charge": -0.96, "hydrogen_bonds_accepted": 1, "angle_from_the_leaving_atom": 92}]}, {"point": "saddle 3", "what": "Between the two ends of its descents, H29 moves from O11 to O9.", "unstable_mode_per_cm": "625i", "that_mode_mostly_changes": ["O9–H29", "O11–H29"], "free_energy_at_25_C_kJ_per_mol": {"ωB97M-V": 66.0, "PBE0-D3(BJ)": 60.8, "r²SCAN-D4": 47.3, "LC-ωPBE-D3(BJ)": 63.8, "ωB97M-V in C-PCM": 72.8}, "energy_without_thermal_terms_by_ωB97M-V_kJ_per_mol": -20.6, "note": "By ωB97M-V, with the thermal terms, it lies under a neighbouring minimum, and so is no barrier from that side.", "centre": "Si2", "centre's_charge": 1.71, "centre's_neighbours": [{"atoms": "Si2–N5", "group": "NH₂(Si), which leaves", "length_ang": 2.008, "bond_order": 0.42, "charge": -0.96, "hydrogen_bonds_accepted": 0}, {"atoms": "Si2–N1", "group": "NH₂", "length_ang": 1.736, "bond_order": 0.78, "charge": -1.04, "hydrogen_bonds_accepted": 0, "angle_from_the_leaving_atom": 90}, {"atoms": "Si2–N3", "group": "NH₂", "length_ang": 1.73, "bond_order": 0.8, "charge": -1.05, "hydrogen_bonds_accepted": 0, "angle_from_the_leaving_atom": 90}, {"atoms": "Si2–N4", "group": "NH₃", "length_ang": 2.009, "bond_order": 0.41, "charge": -0.76, "hydrogen_bonds_accepted": 0, "angle_from_the_leaving_atom": 177}, {"atoms": "Si2–O11", "group": "OH", "length_ang": 1.646, "bond_order": 0.77, "charge": -1.01, "hydrogen_bonds_accepted": 1, "angle_from_the_leaving_atom": 92}], "other_changing_bonds": [{"atoms": "O9–H29", "length_ang": 1.283, "bond_order": 0.37}, {"atoms": "O11–H29", "length_ang": 1.151, "bond_order": 0.48}], "other_imaginary_modes_counted_as_real_per_cm": ["31i"]}, {"point": "intermediate 3", "what": "an adduct", "molecules": "Si₂H₁₂N₄O + F⁻ + 3 H₂O", "free_energy_at_25_C_kJ_per_mol": {"ωB97M-V": 63.9, "PBE0-D3(BJ)": 61.7, "r²SCAN-D4": 49.8, "LC-ωPBE-D3(BJ)": 64.5, "ωB97M-V in C-PCM": 73.8}, "energy_without_thermal_terms_by_ωB97M-V_kJ_per_mol": -33.2, "centre": "Si2", "centre's_charge": 1.7, "centre's_neighbours": [{"atoms": "Si2–N5", "group": "NH₂(Si), which leaves", "length_ang": 2.054, "bond_order": 0.38, "charge": -0.95, "hydrogen_bonds_accepted": 0}, {"atoms": "Si2–N1", "group": "NH₂", "length_ang": 1.746, "bond_order": 0.77, "charge": -1.04, "hydrogen_bonds_accepted": 0, "angle_from_the_leaving_atom": 88}, {"atoms": "Si2–N3", "group": "NH₂", "length_ang": 1.742, "bond_order": 0.77, "charge": -1.05, "hydrogen_bonds_accepted": 0, "angle_from_the_leaving_atom": 89}, {"atoms": "Si2–N4", "group": "NH₃", "length_ang": 2.031, "bond_order": 0.38, "charge": -0.76, "hydrogen_bonds_accepted": 0, "angle_from_the_leaving_atom": 173}, {"atoms": "Si2–O11", "group": "O", "length_ang": 1.612, "bond_order": 0.89, "charge": -1.11, "hydrogen_bonds_accepted": 2, "angle_from_the_leaving_atom": 94}]}, {"point": "saddle 4", "what": "Between the two ends of its descents, Si2–N5 breaks.", "unstable_mode_per_cm": "134i", "that_mode_mostly_changes": ["Si2–N5"], "free_energy_at_25_C_kJ_per_mol": {"ωB97M-V": 61.6, "PBE0-D3(BJ)": 61.2, "r²SCAN-D4": 51.0, "LC-ωPBE-D3(BJ)": 64.7, "ωB97M-V in C-PCM": 66.8}, "energy_without_thermal_terms_by_ωB97M-V_kJ_per_mol": -20.7, "note": "By ωB97M-V, with the thermal terms, it lies under a neighbouring minimum, and so is no barrier from that side.", "centre": "Si2", "centre's_charge": 1.72, "centre's_neighbours": [{"atoms": "Si2–N5", "group": "NH₂(Si), which leaves", "length_ang": 2.409, "bond_order": 0.2, "charge": -0.97, "hydrogen_bonds_accepted": 0}, {"atoms": "Si2–N1", "group": "NH₃", "length_ang": 1.925, "bond_order": 0.47, "charge": -0.78, "hydrogen_bonds_accepted": 0, "angle_from_the_leaving_atom": 174}, {"atoms": "Si2–N3", "group": "NH₂", "length_ang": 1.73, "bond_order": 0.78, "charge": -1.05, "hydrogen_bonds_accepted": 0, "angle_from_the_leaving_atom": 83}, {"atoms": "Si2–N4", "group": "NH₂", "length_ang": 1.738, "bond_order": 0.79, "charge": -1.05, "hydrogen_bonds_accepted": 0, "angle_from_the_leaving_atom": 83}, {"atoms": "Si2–O11", "group": "O", "length_ang": 1.6, "bond_order": 0.93, "charge": -1.09, "hydrogen_bonds_accepted": 2, "angle_from_the_leaving_atom": 88}]}, {"point": "the products' complex", "molecules": "SiH₇N₃O + SiH₅N + F⁻ + 3 H₂O", "free_energy_at_25_C_kJ_per_mol": {"ωB97M-V": 2.8, "PBE0-D3(BJ)": -1.6, "r²SCAN-D4": -6.3, "LC-ωPBE-D3(BJ)": 6.4, "ωB97M-V in C-PCM": 4.3}, "energy_without_thermal_terms_by_ωB97M-V_kJ_per_mol": -71.5, "centre": "Si2", "centre's_charge": 1.78, "centre's_neighbours": [{"atoms": "Si2–N5", "group": "NH₂(Si), which leaves", "length_ang": 4.025, "bond_order": 0, "charge": -1.02, "hydrogen_bonds_accepted": 1}, {"atoms": "Si2–N1", "group": "NH₂", "length_ang": 1.708, "bond_order": 0.83, "charge": -1.05, "hydrogen_bonds_accepted": 0}, {"atoms": "Si2–N3", "group": "NH₂", "length_ang": 1.739, "bond_order": 0.74, "charge": -1.03, "hydrogen_bonds_accepted": 1}, {"atoms": "Si2–N4", "group": "NH₂", "length_ang": 1.714, "bond_order": 0.81, "charge": -1.05, "hydrogen_bonds_accepted": 0}, {"atoms": "Si2–O7", "group": "OH", "length_ang": 1.65, "bond_order": 0.74, "charge": -0.93, "hydrogen_bonds_accepted": 1}]}], "barrier": {"at_25_C_kJ_per_mol": {"ωB97M-V": 106.4, "PBE0-D3(BJ)": 92.9, "r²SCAN-D4": 85.1, "LC-ωPBE-D3(BJ)": 101.1, "ωB97M-V in C-PCM": 107.9}, "range_over_the_methods_kJ_per_mol": 22.8, "that_range_as_percent_of_ωB97M-V's_barrier": 21, "by_ωB97M-V_it_runs": "from the separate reactants to saddle 1", "its_parts_by_ωB97M-V_kJ_per_mol": {"energy_in_a_vacuum": 14.4, "the_continuum": 15.4, "zero_point_energy": 6.2, "thermal_enthalpy": -10.9, "minus_T_times_entropy": 81.3}, "the_same_rise_by_the_structures'_B3LYP-D4_kJ_per_mol": 109.1}, "rates": [{"celsius": 25, "barrier_by_ωB97M-V_kJ_per_mol": 106.4, "log10_of_the_rate_per_second_with_1_mol_per_L_of_etchant": {"ωB97M-V": -5.9, "PBE0-D3(BJ)": -3.5, "r²SCAN-D4": -2.1, "LC-ωPBE-D3(BJ)": -4.9, "ωB97M-V in C-PCM": -6.1}, "log10_of_the_dilute_rate_constant_from_the_separate_reactants_by_ωB97M-V_L_per_mol_s": -5.9}, {"celsius": 80, "barrier_by_ωB97M-V_kJ_per_mol": 120.8, "log10_of_the_rate_per_second_with_1_mol_per_L_of_etchant": {"ωB97M-V": -5.0, "PBE0-D3(BJ)": -3.0, "r²SCAN-D4": -1.8, "LC-ωPBE-D3(BJ)": -4.2, "ωB97M-V in C-PCM": -5.2}}], "net_reaction": {"about": "That bond's reaction with the neutral reagent, between separate molecules in the continuum with no explicit water, each at 1 mol/L but for water, which is pure. Against eight measured equilibria, ωB97M-V's net reactions are 28 kJ/mol (109%) too favourable for the four in which HF replaces a borate's OH, and 6 (47%) off on average for the rest.", "smiles": "N[Si](N)(N)N[SiH3] + O >> N[SiH3] + N[Si](N)(N)O", "free_energy_at_25_C_kJ_per_mol": {"ωB97M-V": -40.0, "PBE0-D3(BJ)": -36.6, "r²SCAN-D4": -42.0, "LC-ωPBE-D3(BJ)": -35.9, "CCSD(T)": -38.2, "ωB97M-V in C-PCM": -43.5}, "energy_without_thermal_terms_by_ωB97M-V_kJ_per_mol": -24.2}, "other_saddles_or_held_points": {"about": "These are the structures' own B3LYP-D4 energies, with no thermal terms, above the reactants' complex. None is on the paths above.", "list": [{"between": ["an adduct", "an adduct"], "is_a_saddle": true, "energy_kJ_per_mol": 18.4, "changing_bonds_ang": ["O–H 1.16", "O–H 1.28"]}, {"between": ["intermediate 1", "an adduct"], "is_a_saddle": true, "energy_kJ_per_mol": 27.9, "changing_bonds_ang": ["N–H 1.20", "O–H 1.34"]}, {"between": ["intermediate 3", "an adduct"], "is_a_saddle": true, "energy_kJ_per_mol": 57.8, "changing_bonds_ang": ["N–H 1.19", "O–H 1.35"]}, {"between": ["intermediate 3", "intermediate 1"], "is_a_saddle": true, "energy_kJ_per_mol": 62.5, "changing_bonds_ang": ["N–H 1.20", "O–H 1.33", "O–H 1.71"]}, {"between": ["an adduct", "an adduct"], "is_a_saddle": true, "energy_kJ_per_mol": 66.7, "changing_bonds_ang": ["N–H 1.22", "O–H 1.31"]}, {"between": ["the reactants' complex", "an adduct"], "is_a_saddle": true, "energy_kJ_per_mol": 80.7, "changing_bonds_ang": ["Si–O 2.22"]}]}, "starts_in_the_search": 9116, "series": ["Si–NHSiH₃, with NH₂ or OH on the centre, in which what changes is the number of OH groups on the centre", "Si–NHSiH₃, with NH₂ or F on the centre, in which what changes is the number of F groups on the centre", "Si–NHSiH₃, with NH₂ or H on the centre, in which what changes is the number of H groups on the centre", "Si–NHSiH₃, with NH₂ or CH₃ on the centre, in which what changes is the number of CH₃ groups on the centre", "Si–NHSiH₃, with NH₂ or SiH₃ on the centre, in which what changes is the number of SiH₃ groups on the centre", "Si–NHSiH₃, with NH₂ or OSiH₃ on the centre, in which what changes is the number of OSiH₃ groups on the centre", "Si(NH₂)–NHSiH₃, with NH₂ or NHSiH₃ on the centre, in which what changes is the number of NHSiH₃ groups on the centre", "Si(NH₂)₃ bound to N, in which what changes is the group that leaves", "Si(NH₂)₃ bound to SiH₃ through a bridge, in which what changes is the bridge", "Si(NH₂)₃–NHSiH₃ with each etchant"], "structures_ang": {"the separate cluster": ["N -0.501 1.489 0.628", "Si 0.413 0.029 0.599", "N 2.025 0.571 0.354", "N 0.536 -1.035 1.945", "N -0.399 -0.903 -0.616", "Si -1.293 -0.331 -1.976", "H -0.137 2.301 1.121", "H -1.515 1.454 0.710", "H 2.795 -0.093 0.399", "H 2.219 1.297 -0.332", "H -0.263 -1.604 2.216", "H 1.068 -0.753 2.766", "H -0.229 -1.908 -0.598", "H -1.598 -1.494 -2.849", "H -0.539 0.672 -2.774", "H -2.581 0.309 -1.592"], "the reactants' complex": ["N -1.192 -0.993 2.076", "Si -0.294 -1.402 0.657", "N -1.494 -1.466 -0.594", "N 0.683 -2.763 1.036", "N 0.843 -0.203 0.142", "Si 2.467 -0.037 0.723", "O -2.573 1.195 -0.869", "F -0.307 2.434 -0.235", "O 1.134 -0.189 -2.789", "O -0.789 1.906 2.339", "O 0.577 2.556 -2.658", "H -2.210 -1.011 2.032", "H -0.879 -1.353 2.976", "H -2.284 -2.094 -0.442", "H -1.152 -1.598 -1.546", "H 0.276 -3.545 1.544", "H 1.376 -3.098 0.368", "H 0.413 0.715 -0.062", "H 2.577 -0.015 2.208", "H 3.006 1.244 0.202", "H 3.321 -1.148 0.233", "H -0.169 2.833 -3.211", "H -2.267 0.260 -0.782", "H 1.065 -0.357 -1.825", "H 0.936 0.774 -2.852", "H -0.924 0.932 2.294", "H -0.599 2.160 1.402", "H 0.220 2.551 -1.722", "H -1.763 1.715 -0.642"], "saddle 1": ["N 0.445 -0.277 2.179", "Si 0.235 -0.094 0.434", "N -0.890 -1.622 0.335", "N -1.059 0.931 -0.171", "N 1.369 -0.803 -0.700", "Si 2.571 -0.012 -1.640", "O -1.543 -2.281 -2.009", "F 0.459 3.552 1.140", "O -1.723 1.083 3.325", "O 1.308 1.441 0.475", "O -1.276 0.245 -2.942", "H 1.242 0.180 2.620", "H 0.345 -1.213 2.569", "H -0.426 -2.450 0.718", "H -1.737 -1.510 0.898", "H -1.002 1.932 0.004", "H -2.014 0.624 0.001", "H 1.153 -1.747 -1.018", "H 3.116 -1.019 -2.594", "H 2.073 1.133 -2.449", "H 3.720 0.495 -0.839", "H -2.453 -2.609 -1.979", "H -1.253 -1.954 -0.856", "H -0.953 0.603 2.903", "H -2.158 1.531 2.585", "H 0.845 2.605 0.854", "H 2.163 1.321 0.912", "H -1.413 -0.715 -2.717", "H -1.142 0.631 -2.040"], "intermediate 1": ["N 1.363 -0.366 -2.109", "Si 0.174 0.030 -0.394", "N -0.146 1.594 -1.127", "N 1.685 -0.170 0.496", "N -0.732 -1.395 -0.834", "Si -1.931 -2.145 0.147", "O -0.799 0.293 1.011", "F 0.536 1.608 2.778", "O 2.019 -2.890 0.962", "O -3.093 1.674 0.825", "O 1.075 3.318 0.874", "H 2.079 0.349 -2.268", "H 0.808 -0.416 -2.969", "H 0.073 1.765 -2.106", "H -1.062 1.989 -0.921", "H -2.247 1.147 0.883", "H 2.556 0.081 0.031", "H -0.538 -1.872 -1.711", "H -2.359 -3.377 -0.579", "H -1.444 -2.580 1.482", "H -3.158 -1.334 0.367", "H 1.673 0.284 1.412", "H -0.330 0.788 1.744", "H 1.878 -1.910 0.798", "H 1.248 -3.314 0.558", "H 1.856 -1.260 -2.027", "H -2.811 2.595 0.927", "H 0.733 2.802 0.106", "H 0.897 2.711 1.646"], "saddle 2": ["N 0.086 1.866 -1.534", "Si 0.803 0.538 -0.682", "N 1.968 0.717 0.574", "N 2.362 0.630 -1.987", "N -0.650 0.402 0.535", "Si -1.391 1.800 1.290", "O 1.213 -2.872 0.767", "F -0.173 -1.554 2.534", "O -2.127 -1.174 -0.745", "O -2.533 -2.355 1.694", "O 0.542 -1.018 -1.302", "H 0.471 2.231 -2.401", "H -0.915 2.036 -1.500", "H 1.721 0.707 1.558", "H 2.968 0.819 0.435", "H 3.043 -0.113 -1.805", "H 2.045 0.498 -2.951", "H -0.389 -0.272 1.286", "H -2.200 1.349 2.450", "H -2.288 2.468 0.316", "H -0.384 2.780 1.768", "H 0.704 -2.398 1.483", "H 1.077 -2.297 -0.014", "H -1.474 -0.281 -0.080", "H -2.765 -0.718 -1.313", "H -1.654 -2.076 2.067", "H -2.518 -1.972 0.782", "H 2.877 1.516 -1.960", "H -0.419 -1.256 -1.265"], "intermediate 2": ["N 0.060 1.881 -1.504", "Si 0.799 0.538 -0.698", "N 1.939 0.741 0.576", "N 2.320 0.620 -1.995", "N -0.683 0.450 0.604", "Si -1.338 1.906 1.389", "O 1.193 -2.817 0.783", "F -0.198 -1.439 2.522", "O -2.019 -1.480 -0.918", "O -2.530 -2.315 1.576", "O 0.463 -0.999 -1.258", "H 0.425 2.240 -2.382", "H -0.942 2.039 -1.460", "H 1.707 0.612 1.556", "H 2.945 0.747 0.436", "H 2.996 -0.130 -1.822", "H 1.991 0.491 -2.956", "H -0.410 -0.237 1.354", "H -2.146 1.490 2.559", "H -2.199 2.619 0.421", "H -0.222 2.767 1.833", "H 0.692 -2.338 1.498", "H 1.027 -2.255 -0.004", "H -1.430 -0.077 0.087", "H -2.632 -1.263 -1.634", "H -1.682 -2.019 1.992", "H -2.432 -2.029 0.624", "H 2.845 1.501 -1.975", "H -0.541 -1.246 -1.204"], "saddle 3": ["N 0.048 1.894 -1.497", "Si 0.768 0.532 -0.696", "N 1.908 0.765 0.583", "N 2.295 0.612 -1.998", "N -0.728 0.524 0.644", "Si -1.264 2.014 1.459", "O 1.175 -2.756 0.782", "F -0.253 -1.399 2.528", "O -1.962 -1.527 -1.005", "O -2.465 -2.442 1.494", "O 0.401 -0.989 -1.206", "H 0.400 2.220 -2.393", "H -0.954 2.061 -1.447", "H 1.675 0.569 1.551", "H 2.909 0.669 0.436", "H 2.968 -0.140 -1.821", "H 1.963 0.478 -2.957", "H -0.485 -0.195 1.373", "H -2.076 1.644 2.643", "H -2.093 2.794 0.516", "H -0.082 2.787 1.888", "H 0.676 -2.296 1.508", "H 0.972 -2.185 0.002", "H -1.514 0.083 0.135", "H -2.383 -1.693 -1.859", "H -1.656 -2.077 1.936", "H -2.354 -2.166 0.546", "H 2.823 1.491 -1.984", "H -0.714 -1.273 -1.163"], "intermediate 3": ["N 0.033 1.906 -1.466", "Si 0.784 0.529 -0.698", "N 1.930 0.811 0.583", "N 2.321 0.711 -2.013", "N -0.715 0.574 0.706", "Si -1.142 2.083 1.554", "O 1.065 -2.748 0.726", "F -0.351 -1.436 2.539", "O -2.003 -1.749 -1.269", "O -2.585 -2.279 1.431", "O 0.439 -0.971 -1.178", "H 0.349 2.206 -2.385", "H -0.976 2.024 -1.412", "H 1.701 0.558 1.540", "H 2.921 0.653 0.422", "H 3.024 -0.015 -1.849", "H 1.991 0.573 -2.971", "H -0.503 -0.178 1.408", "H -1.915 1.749 2.776", "H -1.981 2.902 0.653", "H 0.089 2.803 1.932", "H 0.576 -2.324 1.476", "H 0.879 -2.114 -0.025", "H -1.544 0.217 0.218", "H -2.023 -2.551 -1.811", "H -1.755 -1.979 1.888", "H -2.404 -2.118 0.477", "H 2.811 1.611 -1.990", "H -1.018 -1.449 -1.261"], "saddle 4": ["N -1.240 -0.396 1.783", "Si -0.593 -0.437 -0.030", "N -0.615 1.283 -0.211", "N -1.960 -1.336 -0.616", "N 0.005 -0.395 -2.362", "Si 1.379 0.634 -2.747", "O 2.355 0.199 1.943", "F 0.326 1.200 3.341", "O 1.892 -2.714 -1.506", "O -1.014 3.197 2.424", "O 0.800 -1.171 0.253", "H -1.247 -1.336 2.189", "H -0.634 0.193 2.405", "H -0.898 1.874 0.570", "H -0.886 1.710 -1.091", "H -2.449 -1.939 0.045", "H 1.815 -0.326 1.283", "H 1.660 0.617 2.510", "H 0.878 2.018 -2.901", "H 2.386 0.558 -1.669", "H 2.028 0.224 -4.022", "H -0.821 -0.182 -2.928", "H -2.195 -0.032 1.867", "H 0.222 -1.386 -2.500", "H 1.457 -2.126 -0.794", "H -1.923 3.052 2.723", "H -0.492 2.432 2.808", "H -1.920 -1.795 -1.521", "H 1.681 -3.622 -1.247"], "the products' complex": ["N 0.228 0.841 -3.165", "Si 0.259 -0.175 -1.792", "N -1.423 -0.501 -1.495", "N 1.351 -1.445 -2.159", "N 0.926 -1.559 1.929", "Si 0.124 -3.059 1.598", "O 0.861 0.405 -0.370", "F -0.410 2.194 1.010", "O 1.147 4.284 1.142", "O -2.508 2.015 -0.624", "O -0.808 0.478 3.015", "H 1.089 1.098 -3.641", "H -0.478 1.567 -3.261", "H -1.959 -0.871 -2.281", "H -1.646 -1.050 -0.665", "H 1.215 -2.001 -3.000", "H 1.744 -2.013 -1.413", "H 1.775 -1.604 2.495", "H 0.886 -4.012 0.742", "H -1.148 -2.746 0.900", "H -0.157 -3.734 2.889", "H 1.877 4.036 1.727", "H 0.353 1.099 0.138", "H 0.562 3.479 1.109", "H 1.084 -0.937 1.126", "H -1.784 2.190 0.024", "H -2.233 1.145 -1.004", "H -0.688 1.149 2.300", "H -0.235 -0.272 2.727"]}, "run_times": ["search by a learned potential (OrbMol-v2) plus a model of solvation (29 atoms): 793 s on 32 vCPUs (Intel Xeon).", "convergence of saddles, with the descents to their ends, by B3LYP-D4 in C-PCM water, in PySCF, 13 runs (29 atoms): 230 to 940 s each on 8 vCPUs (AMD EPYC, Intel Xeon).", "relaxation of the lowest candidates by B3LYP-D4 in C-PCM water, in PySCF, 6 runs (29 atoms): 363 to 527 s each on 8 vCPUs (AMD EPYC, Intel Xeon).", "vibrations by B3LYP-D4 in C-PCM water, in PySCF, 10 runs (16 to 29 atoms): 174 to 1,335 s each on 16 vCPUs (AMD EPYC, Intel Xeon).", "def2-TZVPD single points in PySCF, in four functionals in SMD water, and in ωB97M-V also in C-PCM and a vacuum, 19 runs (3 to 29 atoms): 18 to 1,125 s each on 4 vCPUs (AMD EPYC, Intel Xeon).", "search by a learned potential (OrbMol-v2) plus a model of solvation, 3 runs (12 to 16 atoms): 99 to 417 s each on 16 vCPUs (AMD EPYC).", "relaxation of the lowest candidates by B3LYP-D4 in C-PCM water, in PySCF, 5 runs (3 to 16 atoms): 17 to 183 s each on 4 vCPUs (AMD EPYC, Intel Xeon).", "vibrations by B3LYP-D4 in C-PCM water, in PySCF, 4 runs (3 to 13 atoms): 7 to 191 s each on 4 vCPUs (AMD EPYC).", "search by a learned potential (OrbMol-v2) plus a model of solvation, 2 runs (3 to 7 atoms): 10 to 22 s each on 4 vCPUs (AMD EPYC)."]}